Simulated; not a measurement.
{"formula": "SrCu(CO3)2", "space_group": "P-1", "property": "band gap", "method": {"name": "HSE06, without phonons or spin–orbit coupling", "program": "dft", "known_error": "In our tests on nine magnetic oxides of copper, HSE06's gap was always wider than the measured one, by 1.4 eV on average."}, "notes": ["The least direct gap is taken within one spin.", "Excitations within a partly filled d shell can absorb light far below this gap.", "Coordinates of k are in the reciprocal axes of the conventional cell.", "The remaining notes are on the crystal's structure and ground state.", "r²SCAN can choose the wrong magnetic order, or give one to a crystal that really has none."], "caution": "The crystal's structure or ground state is in some doubt; see the notes after the results.", "structure": {"cell": {"a": 4.617, "b": 5.136, "c": 6.027, "alpha": 70.28, "beta": 72.21, "gamma": 63.73}, "sites": [["Sr", "1a", 0, 0, 0], ["Cu", "1h", 0.5, 0.5, 0.5], ["C", "2i", 0.1914, 0.2946, 0.2742], ["O", "2i", 0.1071, 0.6629, 0.7295], ["O", "2i", 0.2371, 0.5158, 0.2954], ["O", "2i", 0.4215, 0.0516, 0.2413]], "relaxed_in": "r²SCAN", "starting_structure": "a calculated one from the Alexandria database"}, "values": {"band_gap_eV": 3.87, "gap_type": "between opposite spins", "valence_top_at": "zone-boundary point k = (0.5, 0.5, 0.5)", "conduction_bottom_at": "zone-boundary point k = (0.5, 0.5, 0)", "least_direct_gap_eV": 4.21, "least_direct_gap_at": "zone-boundary point k = (0.5, 0, 0)", "sizes_of_the_largest_moments_within_atomic_spheres_μB": {"Cu": 0.77}}, "ground_state": {"method": "r²SCAN", "program": "dft", "energy_above_hull_meV_per_atom": 18, "band_gap_eV": 1.65, "magnetic_order": "ferromagnetic", "kind_of_order_is_decided_in_this_method": false}, "notes_on_the_results": {"notes": ["The valence top is in the majority spin, and the conduction bottom in the other.", "The remaining notes are on the crystal's structure and ground state.", "The crystal's relaxation moved far from the starting structure.", "The crystal's relaxation began in space group R-3 with 10 atoms in the primitive cell, and didn't keep that symmetry.", "The magnetic order is undecided, since the lowest states are too close to rank with confidence.", "The gap depends on the order: in r²SCAN and on the same k-points, another state, with opposed spins and no net moment, has a gap that is 0.06 eV wider."]}, "run_times": {"this_property": ["HSE06 single point with band energies (10 atoms, 60 k-points, bands at 10 k-points, spin-polarised): 24 s on 16 vCPUs (AMD EPYC)."]}}